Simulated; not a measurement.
{"formula": "CrAs", "space_group": "P6_3/mmc", "property": "magnetocrystalline anisotropy and orbital moments", "method": {"name": "r²SCAN with spin–orbit coupling, in the projected form, by second variation, summed by tetrahedra", "program": "dft", "known_error": "On 20 ferromagnetic metals in our tests, given their measured structures and orders, it had the measured easy direction for 16 and the anisotropy constant within a factor of two for 10, but another order can reverse its sign. r²SCAN has no unique form for spins that can tilt. On 60 random magnets with small cells, in the DFT code but with smearing, older PAW data and coarser k-meshes, the spin–orbit part in its multicollinear form, which we trust less, differed from the projected form's by a median of 21%, and had the other sign for 6. In the projected form, second variation came within 10% of self-consistent runs for 56 of the 58 of those that had both."}, "notes": ["In the calculated order, spins are opposed in all of the Cr–Cr pairs at 2.73 Å and in none at 3.76 Å. The real crystal's pattern can be another.", "The anisotropy is for 0 K, and includes the dipolar energy. We haven't tested the orbital moments against measurements.", "The remaining notes are on the crystal's structure and ground state.", "r²SCAN can give a metal moments that are too large, or that the real one lacks, and can choose the wrong order.", "r²SCAN's large moments on Cr made several metals' volumes over 5% too large in our tests."], "structure": {"cell": {"a": 3.757, "c": 5.467}, "sites": [["Cr", "2a", 0, 0, 0], ["As", "2c", "1/3", "2/3", 0.25]], "relaxed_in": "r²SCAN", "starting_structure": "a calculated one from the Materials Project"}, "values": {"anisotropy_constant_MJ_per_m3": -0.21, "anisotropy_energy_meV_per_magnetic_atom": -0.044, "easy_plane_at_right_angles_to": "c", "direction_is_clear_of_the_k_point_error": true, "orbital_moments_μB": {"spins along c": {"Cr": -0.006}, "spins along a": {"Cr": -0.004}}}, "ground_state": {"method": "r²SCAN", "program": "dft", "energy_above_hull_meV_per_atom": 0, "magnetic_order": "antiferromagnetic"}, "notes_on_the_results": {"notes": ["Spin–orbit coupling is added to the collinear state by second variation. In r²SCAN the spin moments within atomic spheres are Cr ±2.83 μB.", "The spins lie in the plane at right angles to c. Along c they cost 0.044 meV per magnetic atom more, so K = −0.212 MJ/m³, to within about 0.029 from the k-points and how they are summed.", "In meV per magnetic atom, the energy along a less that along c is made of +0.046 from spin–orbit coupling in second variation with smearing, +0.011 from removing the smearing and −0.101 from the dipolar fields between the atoms (without a sample's shape). Half the change in each element's spin–orbit energy is Cr +0.001, As +0.046. That splits what two elements cause together equally between them, and would add up to the first part if second order were exact.", "Orbital moments are means over a site's atoms, projected on orthogonalised (Löwdin) atomic orbitals, in second variation, and positive where parallel to the atom's spin.", "The dipolar part is summed over the spin density of the run without spin–orbit coupling. It leaves out each atom's field on itself, taking an atom to be all the points that lie nearest to it. With touching spheres as the atoms, it would be −0.103 meV per magnetic atom, in place of −0.101.", "In its projected form, r²SCAN sees the spin density only along the direction that is being tested, so a tilt of the spins away from that direction has no exchange field.", "The finest k-mesh has 18,900 points. The directions' energies are summed on it by tetrahedra, which have no smearing but converge more slowly with the k-mesh. The density, the spin and orbital moments and the elements' shares have a Gaussian smearing of 0.1 eV. The PAW data and the cutoff, of 528 eV, are the defaults of the DFT code."]}, "run_times": {"this_property": ["r²SCAN single point (4 atoms, 700 k-points, spin-polarised): 13 s on 4 vCPUs (Intel Xeon).", "NumPy and SciPy, dipolar sum over the spin density: 2 s on 4 vCPUs (Intel Xeon).", "r²SCAN single point with force-theorem magnetic anisotropy, continued from the converged state, 2 runs (4 atoms, 700 k-points, spin-polarised): 91 s (5,600-point k-mesh for the non-self-consistent bands) and 3.0 min (18,900-point k-mesh for the non-self-consistent bands) on 4 vCPUs (Intel Xeon).", "Together these used 19 vCPU-minutes."]}}